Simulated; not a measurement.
{"formula": "K4Np3VTe8", "space_group": "R-3m", "property": "orbital make-up of the electronic states", "method": {"name": "r²SCAN+rVV10, with Löwdin's projections of the states", "program": "our DFT code", "known_error": "In our tests on 61 crystals, our DFT code and VASP agreed within 0.05 eV on a centre and 1 point on a share nine times in ten, but another choice of orbitals often changes a share by 10 to 60% of itself, and typically moves a centre by 0.1 eV, or by 0.3 for an early metal's d and 0.7 for a metal's p."}, "notes": ["Our DFT code projects the states on free atoms' orbitals, made orthogonal by Löwdin's method, and our own script averages over energy, so counts and shares are approximate.", "A shell's centre is the mean energy of the middle 80% of its filled states, over all its element's atoms, and its marks are the means around their 10% and 90% points. Its count includes its share of the bonds, so a formally empty shell has one too.", "Energies are from the Fermi level, and states are counted down to −12 eV, or −17 for K 3p, Np 6d, V 3d, Te 5s and Te 5p. A shell may have gaps between its marks, so its centre is a mean and needn't be a level. Weight in a distant band can pull a mark far out, and the centre too.", "In reality the 5f states of Np are much changed by spin–orbit coupling and by correlation, which are left out, so their figures are only a rough guide.", "Densities of states are of both spins, and are converged to about 5%, except beside narrow peaks and in dips. Those at the Fermi level are averaged over about 0.1 eV, so beside a steep edge they take in its tail.", "The empty d shell of K isn't projected on, though those of Ca, Sr and Ba are. So the other atoms' figures take in part of that weight, and can read up to about a fifth higher than they would beside one of those three.", "The rest of the states lies in shells that aren't named, such as most elements' outer s, or in no orbital, as between the atoms. Most metals' empty p shells aren't projected on, so their neighbours' counts and shares take in part of that weight.", "The d shell of Np is wide enough to take in part of the neighbours' states, so its weight in the filled states and at the Fermi level can be too high.", "These states are calculated without spin–orbit coupling, which would split Te 5p.", "The remaining notes are on the crystal's structure and ground state.", "A partly filled 5f shell has several states in r²SCAN, and a calculation can end in one that is up to 0.1 eV per atom above the lowest, with another gap and another ranking of the magnetic orders. In our tests, r²SCAN's volumes for metals with moments on uranium, plutonium or americium ran from 6% too small to 15% too large.", "The ground state's moments on neptunium are the spins alone, without the orbital moments that spin–orbit coupling brings. The real moments on neptunium, and their order, may be quite different, and in many such metals they vanish.", "r²SCAN+rVV10 can give a metal moments that are too large, or that the real one lacks, and can choose the wrong order."], "caution": "The crystal's structure or ground state is in some doubt; see the notes after the results.", "values": {"filled_shells": {"K 3p": {"electrons_per_atom": 6.0, "centre_eV": -14.21, "lower_mark_eV": -14.4, "upper_mark_eV": -14.1}, "Np 6d": {"electrons_per_atom": 2.1, "centre_eV": null, "lower_mark_eV": null, "upper_mark_eV": -1.4}, "Np 5f": {"electrons_per_atom": 4.1, "centre_eV": -0.87, "lower_mark_eV": -1.7, "upper_mark_eV": -0.4}, "V 3d": {"electrons_per_atom": 3.7, "centre_eV": -0.63, "lower_mark_eV": -2.3, "upper_mark_eV": 0.0}, "Te 5s": {"electrons_per_atom": 1.7, "centre_eV": -10.48, "lower_mark_eV": -10.9, "upper_mark_eV": -9.9}, "Te 5p": {"electrons_per_atom": 4.7, "centre_eV": -2.11, "lower_mark_eV": -3.3, "upper_mark_eV": -1.1}}, "states_at_the_fermi_level_per_eV_per_atom": null, "mean_states_per_eV_per_atom_in_ranges_from_the_fermi_level": {"−1.5 to 0 eV": 0.94, "−0.3 to 0 eV": 0.87, "0 to 0.3 eV": 0.16, "0 to 1.5 eV": 0.41}, "shares_at_the_fermi_level_percent": {"V 3d": 58, "Te 5p": 22, "Np 5f": 14, "Np 6d": 3, "the rest": 2}, "states_at_the_fermi_level_per_eV_per_atom_of_its_element": null}, "structure": {"cell": {"a": 8.921, "c": 24.303}, "sites": [["K", "3a", 0, 0, 0], ["K", "9e", 0.5, 0, 0], ["Np", "9d", 0.5, 0, 0.5], ["V", "3b", 0, 0, 0.5], ["Te", "6c", 0, 0, 0.2392], ["Te", "18h", 0.1586, 0.8414, 0.5688]], "relaxed_in": "r²SCAN+rVV10", "starting_structure": "a calculated one from the Alexandria database"}, "ground_state": {"method": "r²SCAN+rVV10", "program": "our DFT code", "energy_above_hull_meV_per_atom": null, "magnetic_order": "antiferromagnetic", "kind_of_order_is_decided_in_this_method": false}, "notes_on_the_results": {"notes": ["Part of Np 6d lies far down, among the s bands, which pull its lower mark down to −10.5 eV, and can pull its centre too, which comes out at −3.24 eV, so neither is given as a value.", "No value is given for the states at the Fermi level, since the states vary too steeply with energy there for an average to describe them.", "Within 1.5 eV of the Fermi level the density of states, per eV and atom and averaged over about 0.1 eV, is highest (2.09) at +1.30 eV. It stays above half of that from +1.18 to +1.48 eV. Unaveraged, it is under 0.002, as in a gap or a very light band, from about +0.54 to +1.19 eV.", "The remaining notes are on the crystal's structure and ground state.", "The magnetic order is undecided, since the lowest states are too close to rank with confidence.", "The ground state's Fermi level lies about 0.5 eV below a gap of about 0.7 eV, with 2 holes between them for every 32 atoms. DFT can miss strong correlation in the 5f bands of neptunium, so the real states at the Fermi level may be quite different."]}, "run_times": {"this_property": ["Our DFT code, r²SCAN+rVV10 single point with density of states (32 atoms, 5×5×5 k-mesh, 9×9×9 k-mesh for the density of states, spin-polarised): 29 min on 32 vCPUs (Intel Xeon)."]}}